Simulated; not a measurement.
{"formula": "SrFeGe", "space_group": "P4/nmm", "property": "magnetic moments under pressure", "method": {"name": "r²SCAN, from cells of slightly less and more volume with the shape and atoms relaxed, at 0 K", "program": "dft", "known_error": "In our tests of r²SCAN on three strongly magnetic metals, the net moment's fall with pressure was within 12% of the measured one in two of them, but three times too small in YFe₂, and in 29 crystals whose d ln m/d ln V was 1 or more, another meta-GGA found no magnetic order in half, and typically differed by a factor of two in the rest."}, "notes": ["The remaining notes are on the crystal's structure and ground state.", "r²SCAN puts the magnetic metals Cr, Fe and Co too low in energy beside many of their compounds, so one that has been made can seem unstable, most of all where that element is among its competing phases.", "r²SCAN can give a metal moments that are too large, or that the real one lacks, and can choose the wrong order."], "caution": "The crystal's structure or ground state is in some doubt; see the notes after the results.", "structure": {"origin_choice": 2, "cell": {"a": 4.317, "c": 7.321}, "sites": [["Sr", "2c", 0.25, 0.25, 0.3234], ["Fe", "2a", 0.75, 0.25, 0], ["Ge", "2c", 0.25, 0.25, 0.8128]], "relaxed_in": "r²SCAN", "starting_structure": "a guess, made by putting other elements into a known structure and scaling its cell"}, "values": {"log_moment_slope_with_log_volume": 0.27, "hydrostatic_bulk_modulus_GPa": 46.8}, "ground_state": {"method": "r²SCAN", "program": "dft", "energy_above_hull_meV_per_atom": 160, "magnetic_order": "antiferromagnetic"}, "notes_on_the_results": {"notes": ["With 2% less and more volume (steps of 0.02 in ln V), and the shape and atoms relaxed, in the same magnetic order, the pressure changes by +1.00 and −0.87 GPa, which is a bulk modulus of 46.8 GPa. Each 1% of volume changes a by 0.20% and c by 0.61%.", "The integral of the spin density's size, which is 1.10 μB per atom, changes by −0.57% when squeezed and by +0.49% when stretched, so d ln m/d ln V is 0.27.", "The remaining notes are on the crystal's structure and ground state.", "In its magnetic order, a distortion strains the crystal by up to 1.4%, which is averaged out in the structure that is given."]}, "run_times": {"this_property": ["r²SCAN relaxation in a fixed cell, 8 runs (12 atoms, 320 k-points, spin-polarised): from 18 s (2 steps) to 82 s (4 steps) on 16 vCPUs, summing to 5.5 min."]}}